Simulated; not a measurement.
{"formula": "Fe2Rh", "space_group": "Cmmm", "property": "relaxed structure and formation energy", "method": {"name": "r²SCAN", "program": "dft", "known_error": "On magnetic metals in our tests, it missed measured formation enthalpies by 0.08 eV per atom and volumes by 2% on average. Its competing phases and elements may have used any of our builds. Put on one zero, their energies agreed within 0.13 meV per atom in nine of ten, but about one magnetic run in fifty ended in another state."}, "notes": ["A learned potential took the relaxation's first steps, and DFT finished it. No distortion of lower symmetry was looked for, except any that an order of spins or orbitals brings, so the crystal may be unstable against one.", "The hull is built from a list of measured and predicted phases of these elements, in the same method. Most of those were relaxed by a learned potential and then loosely by DFT, which in a few left the potential's cell as it was.", "In our tests the cohesive energies of 22 transition metals missed by 0.4 eV per atom on average, and a compound carries its elements' errors in proportion.", "The states at the Fermi level are averaged over about 0.1 eV.", "A label such as Fe1 counts that element's sites, in the structure's order.", "The formation energy is relative to ferromagnetic bcc Fe and fcc Rh.", "r²SCAN puts the magnetic metals Cr, Fe and Co too low in energy beside many of their compounds, so one that has been made can seem unstable, most of all where that element is among its competing phases. In our tests, the formation energies of CoSb, Co₂P, Zr₂Co, HfCo₂, FeGe, FeSi and Cr₃Si lay about 0.1 to 0.2 eV per atom above measured ones, but those of Pt's alloys with Cr or Fe (CrPt₃, FePt, FePt₃ and Fe₃Pt) lay about as far below.", "The calculation leaves out spin–orbit coupling, which is strong on Rh, and can change or remove the moments, and with them the order and any gap.", "r²SCAN can give a metal moments that are too large, or that the real one lacks, and can choose the wrong order."], "values": {"formation_energy_eV_per_atom": -0.2, "energy_above_hull_meV_per_atom": 0, "cohesive_energy_eV_per_atom": 5.12, "band_gap_eV": 0.0, "states_at_fermi_level_per_eV_per_atom": 0.22, "unenhanced_sommerfeld_coefficient_mJ_per_K2_per_mol_of_atoms": 0.52, "density_g_per_cm3": 9.24, "volume_Å3_per_atom": 12.86, "magnetic_order": "ferromagnetic", "kind_of_order_is_decided_in_this_method": true, "net_moment_μB_per_formula_unit": 7.0, "dimensions_of_bonding": 3, "is_polar": false, "nearest_neighbours_Å": {"Fe–Fe": 2.5, "Fe–Rh": 2.56}, "neighbours": {"Fe1": "4 Rh at 2.56 Å and 10 Fe (4 at 2.56, 4 at 2.91 and 2 at 2.95 Å)", "Fe2": "10 Fe (4 at 2.50, 4 at 2.56 and 2 at 2.95 Å) and 4 Rh at 2.96 Å", "Fe3": "6 Fe (2 at 2.50, 2 at 2.91 and 2 at 2.95 Å) and 6 Rh (4 at 2.56 and 2 at 2.61 Å)", "Rh": "10 Fe (6 at 2.56, 2 at 2.61 and 2 at 2.96 Å) and 4 Rh at 2.95 Å"}, "lowest_mixture_of_other_formulas": [{"formula": "Fe5Rh3", "space_group": "Cmmm", "share_of_atoms": 0.667, "formation_energy_eV_per_atom": -0.212, "structure_is_from": "Alexandria"}, {"formula": "Fe3Rh", "space_group": "P4/mmm", "share_of_atoms": 0.333, "formation_energy_eV_per_atom": -0.165, "structure_is_from": "Alexandria"}], "energy_above_that_mixture_meV_per_atom": -3}, "structure": {"cell": {"a": 4.185, "b": 12.511, "c": 2.946}, "sites": [["Fe", "2a", 0, 0, 0], ["Fe", "2c", 0.5, 0, 0.5], ["Fe", "4i", 0, 0.3388, 0], ["Rh", "4j", 0, 0.1669, 0.5]], "relaxed_in": "r²SCAN", "before_relaxation": {"source": "a calculated one from the Alexandria database", "space_group": "Cmmm", "cell": {"a": 4.209, "b": 12.575, "c": 2.963}, "sites": [["Fe", "2a", 0, 0, 0], ["Fe", "2c", 0.5, 0, 0.5], ["Fe", "4i", 0, 0.3402, 0], ["Rh", "4j", 0, 0.1671, 0.5]]}}, "notes_on_the_results": {"notes": ["Another structure of this formula, one from OQMD in space group I4/mmm, lies 7 meV per atom above the crystal."]}, "run_times": {"relaxation_and_ground_state": ["The learned potential PET-OMat, first guess at the structure, which DFT may not use (6 atoms): 8 s on 4 vCPUs (Intel Xeon).", "r²SCAN single point, 10 runs (6 atoms): from 8 s (560 k-points, light settings) to 33 s (1,056 k-points, spin-polarised) on 4 vCPUs (AMD EPYC), summing to 2.7 min.", "r²SCAN single point, 11 runs (spin-polarised): from 8 s (12 atoms, 280 k-points, light settings) to 24 s (12 atoms, 378 k-points, light settings) on 16 vCPUs (AMD EPYC), summing to 2.9 min.", "r²SCAN relaxation, 3 runs (spin-polarised): from 13 s (6 atoms, 486 k-points, 5 steps) to 15 s (12 atoms, 252 k-points, 5 steps) on 16 vCPUs (AMD EPYC), summing to 42 s.", "r²SCAN single point (6 atoms, 560 k-points, spin-polarised, light settings): 3.1 min on 4 vCPUs (AMD EPYC).", "r²SCAN single point (12 atoms, 280 k-points, spin-polarised, light settings): 30 s on 16 vCPUs (AMD EPYC).", "r²SCAN single point with band energies (6 atoms, 1,056 k-points, bands at 432 k-points, spin-polarised): 12 s on 16 vCPUs (AMD EPYC).", "Together these used 92 vCPU-minutes."]}}